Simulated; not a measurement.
{"formula": "Zr2Nb2C3", "space_group": "C2/m", "property": "core-level binding energy in X-ray photoemission", "of": {"line": "Zr 3d5/2"}, "method": {"name": "HSE06 without the valence electrons' spin–orbit coupling, with a core electron lifted to the Fermi level on one atom in a supercell of 42 atoms, and the valence electrons relaxed (ΔSCF)", "program": "dft", "known_error": "In our tests without moments, this calculation in HSE06 put 15 measured lines of elements past Ti too low by 0.4 to 2.8 eV, so only differences between one element's crystals should be set against measurements."}, "notes": ["The energies are the calculation's own, with no measured line to set their scale. In the supercell, the DFT code's search for a lower state of the electrons was off. Satellites, vibrations and surfaces are left out."], "structure": {"cell": {"a": 10.967, "b": 3.273, "c": 5.547, "beta": 104.03}, "sites": [["Zr", "4i", 0.3804, 0, 0.1378], ["Nb", "4i", 0.1404, 0, 0.3539], ["C", "2a", 0, 0, 0], ["C", "4i", 0.2509, 0, 0.7458]], "relaxed_in": "r²SCAN", "starting_structure": "a calculated one from the Open Quantum Materials Database"}, "values": {"binding_energy_from_the_fermi_level_eV": 178.12, "counted_from": "the Fermi level"}, "ground_state": {"method": "r²SCAN", "program": "dft", "energy_above_hull_meV_per_atom": 0, "magnetic_order": "none"}, "notes_on_the_results": {"notes": ["The same calculation in plain r²SCAN gives 179.46 eV. Part of that difference is the core's own, and alike in all of the element's crystals."]}, "run_times": {"this_property": ["HSE06 single point (7 atoms, 270 k-points): 17 s on 16 vCPUs (AMD EPYC).", "HSE06 ΔSCF core-level binding energy from a ground state and a spin-polarised core-hole run (42 atoms, 45 k-points): 37 min on 32 vCPUs (Intel Xeon).", "r²SCAN single point (7 atoms, 270 k-points): 8 s on 4 vCPUs (AMD EPYC).", "r²SCAN ΔSCF core-level binding energy from a ground state and a spin-polarised core-hole run (42 atoms, 45 k-points): 88 s on 16 vCPUs (AMD EPYC).", "Together these used 20 vCPU-hours."]}}